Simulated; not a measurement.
{"formula": "BaTcO3", "space_group": "P6_3/mmc", "property": "band gap and magnetic moments under pressure", "method": {"name": "r²SCAN, from cells of slightly less and more volume with the shape and atoms relaxed, at 0 K", "program": "dft", "known_error": "In our tests of r²SCAN on nine mostly stiff crystals without moments, the gap's dE/d ln V was on average 1.0 eV from the measured one and its dE/dP 7 meV per GPa, though a soft crystal's error per GPa can be many times that, and those tests say nothing of a magnet's slopes."}, "notes": ["The remaining notes are on the crystal's structure and ground state.", "r²SCAN can choose the wrong magnetic order, or give one to a crystal that really has none."], "caution": "The crystal's structure or ground state is in some doubt; see the notes after the results.", "structure": {"cell": {"a": 5.773, "c": 14.093}, "sites": [["Ba", "2b", 0, 0, 0.25], ["Ba", "4f", "1/3", "2/3", 0.0921], ["Tc", "2a", 0, 0, 0], ["Tc", "4f", "1/3", "2/3", 0.6583], ["O", "6h", 0.5109, 0.0218, 0.25], ["O", "12k", 0.1654, 0.3308, 0.5807]], "relaxed_in": "r²SCAN", "starting_structure": "a calculated one from the Materials Project"}, "values": {"gap_slope_with_pressure_meV_per_GPa": -27.1, "gap_slope_with_log_volume_eV": 3.81, "least_direct_gap_slope_with_log_volume_eV": 2.41, "log_moment_slope_with_log_volume": 1.08, "hydrostatic_bulk_modulus_GPa": 141}, "ground_state": {"method": "r²SCAN", "program": "dft", "energy_above_hull_meV_per_atom": 0, "band_gap_eV": 1.54, "magnetic_order": "antiferromagnetic"}, "notes_on_the_results": {"notes": ["With 2% less and more volume (steps of 0.02 in ln V), and the shape and atoms relaxed, in the same magnetic order, the pressure changes by +2.96 and −2.66 GPa, which is a bulk modulus of 141 GPa. Each 1% of volume changes a by 0.32% and c by 0.36%.", "The r²SCAN gap changes by −74 meV when squeezed and by +78 meV when stretched, so dE/d ln V is 3.81 eV and dE/dP is −27.1 meV per GPa.", "The least direct gap changes by −49 meV when squeezed and by +47 meV when stretched, so its dE/d ln V is 2.41 eV and its dE/dP is −17.1 meV per GPa.", "The integral of the spin density's size, which is 0.46 μB per atom, changes by −2.20% when squeezed and by +2.13% when stretched, so d ln m/d ln V is 1.08.", "The remaining notes are on the crystal's structure and ground state.", "Without a U, the gap in r²SCAN of a compound with moments on an open d shell can be several times too narrow."]}, "run_times": {"this_property": ["r²SCAN relaxation in a fixed cell, 5 runs (30 atoms, 147 k-points, spin-polarised): from 24 s (1 step) to 53 s (6 steps) on 16 vCPUs (AMD EPYC), summing to 3.1 min.", "r²SCAN single point with band energies, 3 runs (30 atoms, 147 k-points, spin-polarised): from 23 s (bands at 24 k-points) to 31 s (bands at 47 k-points) on 16 vCPUs (AMD EPYC), summing to 79 s.", "Together these used 70 vCPU-minutes."]}}